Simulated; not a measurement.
{"conductor": "PtAl (B20)", "space_group": "P2_13 (198)", "shape": "a free-standing (100) film with both faces ending in Al and Pt that, as cut, lies 0.92 Å above the next layer, of Al and Pt", "atoms_in_the_bare_cut's_repeat": "Al6Pt6", "cover_on_the_upper_face": "F", "nominal_thickness_nm_at_r²SCAN's_lattice": 0.73, "series": ["The (100) films of PtAl (B20) with both faces ending in Al and Pt that, as cut, lies 0.92 Å above the next layer, of Al and Pt, with F on the upper face", "Covers on the 0.73 nm (100) film of PtAl (B20) with both faces ending in Al and Pt that, as cut, lies 0.92 Å above the next layer, of Al and Pt"], "about": "The ballistic conductance counts the channels that are open along the current, with the atoms at rest. It's the most that this perfect periodic structure could pass, with ideal contacts, and isn't a resistivity: a real line conducts far less once it's longer than a mean free path, and roughness can scatter its surface's states most.", "method": "Plane-wave PAW DFT in VASP, in r²SCAN, PBEsol, RPBE and PBEsol+SOC, at 450 eV, with the datasets F, Al and Pt, about 13 Å of vacuum and no dipole correction. The structure is r²SCAN's, and in PBEsol and RPBE it's scaled evenly to that method's own bulk volume, without being relaxed again. PBEsol+SOC adds spin–orbit coupling to PBEsol's converged potential, without further self-consistency. The self-consistent run, which gives the work function, has a Gaussian smearing of 0.06 eV, and k-points that span 60 Å or more. In its fixed potential we took the bands and their slopes at 891 k-points in r²SCAN, on a mesh that is 2 times as fine near the Fermi level. Our own script then continued each level linearly across its cell of that mesh, found the chemical potential at 300 K, and averaged the number of open channels over the electrons' energies. The bulk's values are calculated likewise, along the same direction. The nominal thickness is that of a layer that holds the conductor's atoms at the bulk's mean volume for an atom. The adsorption energy is over the bare film and half of a molecule of F2, at 0 K and with no zero-point energy, so a negative one binds. 1 fΩ m² is 10⁻¹⁵ Ω m², and one quantum is 77.5 µS.", "structure_found_by": "It's a flat cut through the crystal. It keeps r²SCAN's bulk lattice along its plane, in the shortest repeat. PBEsol relaxed all its atoms, both as cut and from a shaken start with no symmetry. The shaken one ended no lower, to within 5 meV, so r²SCAN then relaxed the other. Longer repeats and other packings weren't searched, so it needn't be the lowest form, and a real film might reconstruct or break up. One F atom in each repeat was then set on the upper face at 6 places in turn, and the whole film was shaken and relaxed in PBEsol. Those ended up to 0.59 eV apart, and r²SCAN relaxed the lowest, in any symmetry that it nearly had and that cost it no energy. Other coverages, other orders and starts beneath the face weren't tried. The cover has one atom in each repeat of the bare film, or 4.2 per nm². It's perfectly ordered, so it changes the bands but scatters nothing. Its atoms lie 4.9 Å apart, in rows that are 4.9 Å apart and run at 0° to [010] and 90° to [001]. r²SCAN's relaxation has 0.1 eV of smearing, and k-points that span 40 Å or more. With those it also tried a start with parallel moments and one with mixed signs. No moment of 0.1 μB stayed that lowers the cell by 3 meV, so the final runs start with no spin.", "tests": "Our sums gave free electrons' exact conductance within 1% in one, two and three dimensions, but they can miscount at a node or a small gap, usually upwards, unless the mesh there is very fine. Several metals' bulk conductances are within about 1% of those that a second code, our DFT code, gave by another method, and CoSi's and CuAl2's within 3%. A finer mesh moved most tested bulks' by at most about 1%. In seven films, of Cu, Ru, Mo, NiAl, MoP, CoSi and NbAs, a cutoff of 600 eV, 5 Å more vacuum, denser k-points or a finer mesh for the bands moved r²SCAN's conductance by at most 1.1%, its excess energy by 0.4% and its work function by 0.03 eV (0.7%). ", "lab_check": "The conductance hasn't been checked against measurements. The work functions missed our check, on 24 clean faces of ten elements, in films of 1.5 nm or more, against Derry, Kern and Worth's recommended values (as arXiv:1902.07811 quotes them). On average r²SCAN's were 0.28 eV (5.9%) off, PBEsol's 0.20 eV (4.2%) and RPBE's 0.41 eV (8.7%), mostly too low, where our mark was 5%. Their changes between faces were 38 to 43% off, against a mark of 35%, though about 89% had the right sign.", "results": {"r²SCAN": {"ballistic_conductance_along": {"[010]": {"in_quanta_of_2e2_over_h_per_nm_of_width": 3.46, "per_area_of_the_cross_section_per_fOhm_m2": 0.366, "the_bulk's_per_fOhm_m2": 0.202, "over_the_bulk's": 1.81, "over_the_bare_film's": 0.788, "quanta_with_the_chemical_potential_shifted_by_eV": {"-0.2": 3.18, "-0.1": 3.19, "+0.1": 3.73, "+0.2": 4.51}, "conductivity_over_the_bulk's_if_all_states_had_one_lifetime": 1.6}, "[001]": {"in_quanta_of_2e2_over_h_per_nm_of_width": 3.61, "per_area_of_the_cross_section_per_fOhm_m2": 0.382, "the_bulk's_per_fOhm_m2": 0.202, "over_the_bulk's": 1.89, "over_the_bare_film's": 0.808, "quanta_with_the_chemical_potential_shifted_by_eV": {"-0.2": 3.41, "-0.1": 3.36, "+0.1": 3.59, "+0.2": 3.99}, "conductivity_over_the_bulk's_if_all_states_had_one_lifetime": 1.85}}, "density_of_states_at_the_chemical_potential_per_eV_and_atom_of_the_conductor": 0.244, "the_bulk's_density_of_states": 0.136, "mean_of_the_two_faces'_work_functions_eV": 5.6, "adsorption_energy_eV_per_atom": -4.11}, "PBEsol": {"lengths_scaled_by": 0.9981, "ballistic_conductance_along": {"[010]": {"in_quanta_of_2e2_over_h_per_nm_of_width": 3.45, "per_area_of_the_cross_section_per_fOhm_m2": 0.366, "the_bulk's_per_fOhm_m2": 0.209, "over_the_bulk's": 1.76, "over_the_bare_film's": 0.765, "quanta_with_the_chemical_potential_shifted_by_eV": {"-0.2": 3.23, "-0.1": 3.12, "+0.1": 3.79, "+0.2": 4.6}, "conductivity_over_the_bulk's_if_all_states_had_one_lifetime": 1.55}, "[001]": {"in_quanta_of_2e2_over_h_per_nm_of_width": 3.62, "per_area_of_the_cross_section_per_fOhm_m2": 0.384, "the_bulk's_per_fOhm_m2": 0.209, "over_the_bulk's": 1.84, "over_the_bare_film's": 0.785, "quanta_with_the_chemical_potential_shifted_by_eV": {"-0.2": 3.49, "-0.1": 3.32, "+0.1": 3.65, "+0.2": 4.07}, "conductivity_over_the_bulk's_if_all_states_had_one_lifetime": 1.8}}, "density_of_states_at_the_chemical_potential_per_eV_and_atom_of_the_conductor": 0.259, "the_bulk's_density_of_states": 0.149, "mean_of_the_two_faces'_work_functions_eV": 5.59, "adsorption_energy_eV_per_atom": -3.86}, "RPBE": {"lengths_scaled_by": 1.0133, "ballistic_conductance_along": {"[010]": {"in_quanta_of_2e2_over_h_per_nm_of_width": 3.52, "per_area_of_the_cross_section_per_fOhm_m2": 0.368, "the_bulk's_per_fOhm_m2": 0.232, "over_the_bulk's": 1.59, "over_the_bare_film's": 0.752, "quanta_with_the_chemical_potential_shifted_by_eV": {"-0.2": 3.51, "-0.1": 3.28, "+0.1": 3.98, "+0.2": 4.6}, "conductivity_over_the_bulk's_if_all_states_had_one_lifetime": 1.45}, "[001]": {"in_quanta_of_2e2_over_h_per_nm_of_width": 3.69, "per_area_of_the_cross_section_per_fOhm_m2": 0.386, "the_bulk's_per_fOhm_m2": 0.232, "over_the_bulk's": 1.66, "over_the_bare_film's": 0.805, "quanta_with_the_chemical_potential_shifted_by_eV": {"-0.2": 3.81, "-0.1": 3.52, "+0.1": 3.79, "+0.2": 4.02}, "conductivity_over_the_bulk's_if_all_states_had_one_lifetime": 1.68}}, "density_of_states_at_the_chemical_potential_per_eV_and_atom_of_the_conductor": 0.269, "the_bulk's_density_of_states": 0.185, "mean_of_the_two_faces'_work_functions_eV": 5.42, "adsorption_energy_eV_per_atom": -3.76}, "PBEsol+SOC": {"lengths_scaled_by": 0.9981, "ballistic_conductance_along": {"[010]": {"in_quanta_of_2e2_over_h_per_nm_of_width": 3.37, "per_area_of_the_cross_section_per_fOhm_m2": 0.357, "the_bulk's_per_fOhm_m2": 0.198, "over_the_bulk's": 1.81, "over_the_bare_film's": 0.821, "quanta_with_the_chemical_potential_shifted_by_eV": {"-0.2": 3.21, "-0.1": 3.05, "+0.1": 3.77, "+0.2": 4.29}, "conductivity_over_the_bulk's_if_all_states_had_one_lifetime": 1.66}, "[001]": {"in_quanta_of_2e2_over_h_per_nm_of_width": 3.32, "per_area_of_the_cross_section_per_fOhm_m2": 0.352, "the_bulk's_per_fOhm_m2": 0.198, "over_the_bulk's": 1.78, "over_the_bare_film's": 0.788, "quanta_with_the_chemical_potential_shifted_by_eV": {"-0.2": 3.36, "-0.1": 3.16, "+0.1": 3.45, "+0.2": 3.74}, "conductivity_over_the_bulk's_if_all_states_had_one_lifetime": 1.78}}, "density_of_states_at_the_chemical_potential_per_eV_and_atom_of_the_conductor": 0.268, "the_bulk's_density_of_states": 0.167}}, "agreement_on_the_conductance_per_area": {"[010]": {"range_across_methods_as_percent_of_their_mean": 3, "it_is": "above the bulk's in every method"}, "[001]": {"range_across_methods_as_percent_of_their_mean": 9, "it_is": "above the bulk's in every method"}}, "inside_the_film": {"about": "In r²SCAN. The shares of the conductance along [010] weigh each state by its projections on the atoms' spheres, which favour d orbitals.", "layers": 6, "spacings_of_the_top_layers_in_the_bulk_and_here_A": [[0.923, 0.839], [1.516, 1.576], [0.923, 0.847]], "the_cover": {"atoms_per_nm2": 4.2, "height_over_the_conductor's_highest_atom_A": 1.58, "bonds_within_1.25_times_its_shortest_A": {"Al": [1.67]}, "percent_of_the_conductance": 1.3}, "percent_of_the_conductance_by_layer_from_the_top": [["AlPt", 17.3], ["AlPt", 18.8], ["AlPt", 15.7], ["AlPt", 14.1], ["AlPt", 17.9], ["AlPt", 14.8]]}, "structure_in_r²SCAN": {"repeat_A": [[4.8774, 0.0, 0.0], [0.0, 4.8774, 0.0]], "currents'_directions": {"[010]": [1.0, 0.0, 0.0], "[001]": [0.0, 1.0, 0.0]}, "atoms_A": [["Pt", 6.672, 4.23, 7.521], ["Al", 5.793, 6.728, 7.495], ["Al", 4.25, 4.204, 8.203], ["Pt", 8.233, 6.643, 8.321], ["Pt", 5.722, 5.78, 9.876], ["Al", 6.703, 8.189, 9.853], ["Al", 8.168, 5.729, 10.716], ["Pt", 4.273, 8.235, 10.707], ["Pt", 6.623, 4.202, 12.219], ["Al", 5.697, 6.622, 12.357], ["Al", 4.149, 4.335, 13.312], ["Pt", 8.134, 6.686, 12.943], ["F", -0.487, -1.041, 14.889]]}, "run_times": ["r²SCAN relaxation of a bulk crystal, in VASP, 2 runs (8 atoms): 48 to 188 s each on 16 vCPUs (AMD EPYC).", "r²SCAN bands of a bulk crystal, in VASP (8 atoms): 1,477 s on 32 vCPUs (AMD EPYC).", "PBEsol relaxation of a bulk crystal, in VASP, 2 runs (8 atoms): 23 to 57 s each on 16 vCPUs (AMD EPYC, Intel Xeon).", "PBEsol bands of a bulk crystal, in VASP (8 atoms): 867 s on 32 vCPUs (Intel Xeon).", "RPBE relaxation of a bulk crystal, in VASP, 2 runs (8 atoms): 16 to 48 s each on 16 vCPUs (Intel Xeon).", "RPBE bands of a bulk crystal, in VASP (8 atoms): 452 s on 32 vCPUs (AMD EPYC).", "PBEsol bands with spin–orbit coupling of a bulk crystal, in VASP (8 atoms): 1,218 s on 32 vCPUs (Intel Xeon).", "PBEsol relaxation of a film, in VASP, 9 runs (12 to 13 atoms): 228 to 1,705 s each on 16 vCPUs (AMD EPYC, Intel Xeon).", "r²SCAN relaxation of a film, in VASP, 2 runs (12 to 13 atoms): 911 to 1,348 s each on 16 vCPUs (AMD EPYC).", "r²SCAN single point of a film, in VASP, 5 runs (12 to 13 atoms): 246 to 1,616 s each on 16 vCPUs (AMD EPYC, Intel Xeon).", "r²SCAN bands of a film, in VASP, 2 runs (12 to 13 atoms): 837 to 5,965 s each on 16 vCPUs (AMD EPYC, Intel Xeon).", "r²SCAN single point of a bulk crystal, in VASP (8 atoms): 227 s on 16 vCPUs (AMD EPYC).", "PBEsol bands of a film, in VASP, 2 runs (12 to 13 atoms): 658 to 2,899 s each on 16 vCPUs (AMD EPYC).", "PBEsol single point of a bulk crystal, in VASP (8 atoms): 63 s on 16 vCPUs (Intel Xeon).", "RPBE bands of a film, in VASP, 2 runs (12 to 13 atoms): 471 to 5,633 s each on 16 vCPUs (AMD EPYC).", "RPBE single point of a bulk crystal, in VASP (8 atoms): 135 s on 16 vCPUs (Intel Xeon).", "PBEsol bands with spin–orbit coupling of a film, in VASP, 2 runs (12 to 13 atoms): 2,704 to 3,824 s each on 16 vCPUs (Intel Xeon).", "PBEsol relaxation of a film, in VASP, which ended unfinished, 4 runs (13 atoms): 1,443 to 2,543 s each on 16 vCPUs (AMD EPYC, Intel Xeon).", "r²SCAN relaxation of a molecule, in VASP, 2 runs (2 atoms): 22 to 31 s each on 16 vCPUs (AMD EPYC).", "r²SCAN single point of a molecule, in VASP (2 atoms): 42 s on 16 vCPUs (AMD EPYC).", "PBEsol single point of a film, in VASP (12 atoms): 157 s on 16 vCPUs (AMD EPYC).", "PBEsol relaxation of a molecule, in VASP, 2 runs (2 atoms): 6 to 47 s each on 16 vCPUs (AMD EPYC).", "PBEsol single point of a molecule, in VASP (2 atoms): 12 s on 16 vCPUs (AMD EPYC).", "RPBE single point of a film, in VASP (12 atoms): 211 s on 16 vCPUs (Intel Xeon).", "RPBE relaxation of a molecule, in VASP, 2 runs (2 atoms): 8 to 17 s each on 16 vCPUs (AMD EPYC).", "RPBE single point of a molecule, in VASP (2 atoms): 12 s on 16 vCPUs (AMD EPYC)."]}